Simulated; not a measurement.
{"formula": "PrTa3O9", "space_group": "P2_1/m", "property": "band gap under pressure", "method": {"name": "r²SCAN, from cells of slightly less and more volume with the shape and atoms relaxed, at 0 K", "program": "our DFT code", "known_error": "In our tests of r²SCAN on nine mostly stiff crystals without moments, the gap's dE/d ln V was on average 1.0 eV from the measured one and its dE/dP 7 meV per GPa, though a soft crystal's error per GPa can be many times that; none of those tests used our PAW files with 4f in the core."}, "notes": ["With 4f held in the core, the band edges are those of the other electrons, and the real crystal may have a 4f level between them.", "The slopes leave out spin–orbit coupling, which can change them.", "The remaining notes are on the crystal's structure and ground state.", "Pr is calculated as trivalent, with its 4f electrons held in the core, so their moment and levels are left out. Its PAW file is pslibrary's, regenerated with an added f projector that was set by agreement with VASP.", "Pr's filled 4f level can really lie above the anions' bands, and narrow the gap greatly.", "The gap in r²SCAN is usually too narrow, unless a real 4f level lies inside it.", "The ground state's values with spin–orbit coupling are our DFT code's without it, plus the changes that VASP finds in r²SCAN, since our DFT code can't add it with our PAW files that hold 4f electrons in the core."], "structure": {"cell": {"a": 5.44, "b": 7.571, "c": 8.215, "beta": 92.42}, "sites": [["Pr", "2e", 0.0331, 0.25, 0.4337], ["Ta", "2a", 0, 0, 0], ["Ta", "4f", 0.4743, 0.0072, 0.6995], ["O", "2e", 0.0831, 0.25, 0.9856], ["O", "2e", 0.3565, 0.25, 0.6623], ["O", "2e", 0.4452, 0.25, 0.3115], ["O", "4f", 0.1561, 0.5535, 0.7876], ["O", "4f", 0.2681, 0.5367, 0.4672], ["O", "4f", 0.316, 0.5476, 0.1223]], "relaxed_in": "r²SCAN", "starting_structure": "a measured one from the Crystallography Open Database"}, "values": {"gap_slope_with_pressure_meV_per_GPa": 35.0, "gap_slope_with_log_volume_eV": -5.04, "least_direct_gap_slope_with_log_volume_eV": -5.4, "hydrostatic_bulk_modulus_GPa": 144}, "ground_state": {"method": "r²SCAN", "program": "our DFT code", "energy_above_hull_meV_per_atom": 0, "band_gap_eV": 3.75, "band_gap_with_spin_orbit_eV": 3.69, "magnetic_order_without_4f_moments": "none"}, "notes_on_the_results": {"notes": ["With 2% less and more volume (steps of 0.02 in ln V), and the shape and atoms relaxed, the pressure changes by +2.99 and −2.77 GPa, which is a bulk modulus of 144 GPa. Each 1% of volume changes a by 0.30%, b by 0.30% and c by 0.41%, and the angles too.", "The r²SCAN gap changes by +99 meV when squeezed and by −103 meV when stretched, so dE/d ln V is −5.04 eV and dE/dP is 35.0 meV per GPa.", "The least direct gap changes by +105 meV when squeezed and by −111 meV when stretched, so its dE/d ln V is −5.40 eV and its dE/dP is 37.5 meV per GPa."]}, "run_times": {"this_property": ["Our DFT code, r²SCAN relaxation in a fixed cell, 7 runs (26 atoms, 112 k-points): from 14 s (3 steps) to 45 s (6 steps) on 16 vCPUs (AMD EPYC), summing to 3.2 min.", "Our DFT code, r²SCAN single point with band energies, 3 runs (26 atoms, 24 k-points): from 10 s (bands at 54 k-points) to 13 s (bands at 58 k-points) on 16 vCPUs (AMD EPYC), summing to 34 s.", "Together these used 60 vCPU-minutes."]}}